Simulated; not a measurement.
{"formula": "CuSn2TeS3", "space_group": "R-3m", "property": "band gap", "method": {"name": "HSE06, without phonons or spin–orbit coupling, but for the values that name the coupling", "program": "dft", "known_error": "In our tests on 80 compounds of Cu or Ag, HSE06 missed the measured gap by 0.35 eV on average, and was usually too narrow."}, "notes": ["HSE06's band edges were sought on its k-mesh, at points where the ground state's bands lie at or near their edges, and where its own levels pointed to a narrower gap. So a place that symmetry doesn't fix is usually taken from those bands, and is only rough.", "The change that spin–orbit coupling makes to the gap is from HSE06 made self-consistent with it.", "Coordinates of k are in the reciprocal axes of the conventional cell."], "values": {"band_gap_eV": 0.47, "gap_type": "indirect", "valence_top_at": "near k = (0.19, 0.14, 1.45)", "conduction_bottom_at": "Γ", "least_direct_gap_eV": 1.0, "least_direct_gap_at": "zone-boundary point k = (0, 0, 1.5)", "band_gap_with_spin_orbit_eV": 0.46, "least_direct_gap_with_spin_orbit_eV": 0.96}, "structure": {"cell": {"a": 7.6, "c": 20.233}, "sites": [["Cu", "6c", 0, 0, 0.4336], ["Sn", "3a", 0, 0, 0], ["Sn", "9d", 0.5, 0, 0.5], ["Te", "6c", 0, 0, 0.2602], ["S", "18h", 0.1628, 0.8372, 0.0962]], "relaxed_in": "r²SCAN+rVV10", "starting_structure": "a calculated one from the Alexandria database"}, "ground_state": {"method": "r²SCAN+rVV10", "program": "dft", "energy_above_hull_meV_per_atom": 51, "band_gap_eV": 0.17, "band_gap_with_spin_orbit_eV": 0.16, "magnetic_order": "none"}, "run_times": {"this_property": ["HSE06 single point with band energies, 3 runs (14 atoms, bands at 3 k-points): from 19 s (16 k-points) to 51 s (4×4×4 k-mesh) on 16 vCPUs (AMD EPYC), summing to 1.9 min.", "HSE06 single point (14 atoms, 4×4×4 k-mesh): 82 s on 16 vCPUs (AMD EPYC).", "HSE06+SOC single point with band energies (14 atoms, 16 k-points, bands at 3 k-points): 95 s on 32 vCPUs (AMD EPYC).", "Together these used 1.7 vCPU-hours."]}}